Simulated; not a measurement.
{"compound": "Zr(C11H19O4)2(NMe2)2", "formula": "C26H50N2O8Zr", "g_per_mol": 609.9, "ligands_with_charges_guessed_from_their_bond_lengths": {"C11H19O4": "CC(C)(C)OC(=O)C=C([O-])OC(C)(C)C, bound by 2 O in the start", "NMe2": "C[N-]C, bound by 1 N in the start"}, "crystal": "This packing is hypothetical. The start is the measured structure of Ti(C11H19O4)2(NMe2)2 (at 105 K, Baunemann et al., 2006, doi:10.1039/b601995a; COD 7007227), with its Ti replaced by Zr. A real crystal of the compound, if there is one, may pack or join in another way, which would probably make it less volatile. As it's used here, it's in P-1 and is made of molecules, with 4 C26H50N2O8Zr in a primitive cell.", "method": "Plane-wave PAW DFT in VASP 6.6.1, at 520 eV, without spin–orbit coupling. rev-vdW-DF2 relaxed the crystal, with its cell and in its starting symmetry unless a mode at Γ proved clearly unstable, and the free molecule. r²SCAN-D4, r²SCAN+rVV10 and, in all but the dearest crystals, PBE0-D4 are single points on those structures. The compound is taken to stay this crystal and to evaporate whole: melting, other crystal forms, the loss of a ligand and decomposition weren't calculated, so a value doesn't show that it can be sublimed. Each molecule is in a cube that keeps it over 9 Å from its images, with a dipole correction. The crystal's k-mesh is 2×2×1 for its energies, in a primitive cell of 11.7×12.0×24.1 Å, and repeats over at least 10.5 Å for its relaxation. PBE0's exact exchange is cut off at 7 Å in both phases. No larger or smaller molecule was tried in the vapour. Its vibrations weren't calculated, so it has no vapour pressure, and the crystal's stability is untested.", "known_errors": ["In a check against measurements, rev-vdW-DF2 met our marks for enthalpies and temperatures, but missed our mark for changes between like compounds. They're mostly halides, carbonyls, cyclopentadienyls and β-diketonates, with no amide or alkoxide. Some vibrations, single points and gases' shapes were redone after its first scores.", "On 69 measured crystals the enthalpy's mean error was 13% in rev-vdW-DF2, 13% in r²SCAN-D4, 19% in r²SCAN+rVV10 and 11% in PBE0-D4, with biases of +8%, +3%, +17% and +3%. Part of that is the measurements', as two of one compound differ by 13% on average, in the 39 that have several. In rev-vdW-DF2 the change between 92 like pairs was off by 14 kJ/mol (81% of its mean size), with the right sign in 40 of the 53 changes of 10 kJ/mol or more.", "On 29, the kelvins at which a measured pressure is reached were off by 8%, 12%, 8% and 12%, in that order of methods, and the pressures by a mean 1.0, 1.6, 1.0 and 1.7 powers of ten. For the 16 metal-organics, hypothetical packings included, log10 of the calculated pressure over the measured one averaged +1.2, +1.9, +0.1 and +2.4, and 9 M(acac)3's entropies of sublimation were 12 to 20% too high, which r²SCAN+rVV10's high enthalpies offset.", "Hypothetical packings were off by 24% in 25 enthalpies and 15% in 6 temperatures, in rev-vdW-DF2. The worst temperature, ZrBr4's, was off by -44%.", "A second DFT program, our DFT code, repeated 44 early crystals' static energies on the same structures. It differed by a mean 1.5% in r²SCAN+rVV10, but was always lower in rev-vdW-DF2: by 4 to 7% for compounds with carbon, and by up to 18% for halides.", "In small crystals, 680 eV (six tested) or finer grids (five) moved the static energies by 0.6% at most. Another 3 Å on the least vacuum and the mesh's least repeat (eleven) moved them by up to 0.3%, or 2% in SbI3. A larger cell for the vibrations moved six crystals' entropies by up to 1.6%, and their lowest optical modes by up to 7%, but in 39 whose first cell had forces of over 0.04 eV/Å it moved the entropy by up to 6%, and in 17 of those a low mode by 10 to 58%. ", "For a random 30 early molecules of over 35 atoms, a longer search of the gas's shapes, from another seed, gained at most 0.6 kJ/mol (0.3% of the static energy). "], "spin": {"net_unpaired_electrons": "0", "about": "No other spin of the crystal's own molecule was calculated."}, "sublimation": [{"change": "Zr(C11H19O4)2(NMe2)2, crystal → Zr(C11H19O4)2(NMe2)2, gas", "static_energy_kJ_per_mol": {"rev-vdW-DF2": 142.8, "r²SCAN-D4": 122.7, "r²SCAN+rVV10": 146.4, "PBE0-D4": 119.0, "range": "27.4 kJ/mol, 21% of their mean size"}, "enthalpy_at_298_K_kJ_per_mol_guessed_as_2RT_less": {"rev-vdW-DF2": 137.8, "r²SCAN-D4": 117.8, "r²SCAN+rVV10": 141.5, "PBE0-D4": 114.0, "range": "27.5 kJ/mol, 22% of their mean size"}}], "parts_of_the_first_static_energy_kJ_per_mol": {"parting_the_rigid_molecules_in_rev-vdW-DF2": 149.7, "their_relaxing_in_the_gas_in_rev-vdW-DF2": -7.0, "the_D4_term_of_r²SCAN-D4": 92.7, "the_D4_term_of_PBE0-D4": 141.9}, "in_rev-vdW-DF2": {"mean_bonds_Å": {"relaxed_crystal": {"Zr–O": 2.176, "Zr–N": 2.081}, "gas": {"Zr–O": 2.175, "Zr–N": 2.081}}, "crystal": {"density_g_per_cm3": 1.226, "short_contacts_between_molecules_Å": {"O···H": 2.42, "H···H": 2.2, "C···H": 2.81}, "space_group": "P-1", "hall_symbol": "-P 1", "cell_Å_and_degrees": [11.749, 12.023, 24.095, 99.984, 97.952, 94.022], "fractional_sites": "Zr 0.7613 0.1971 0.3977; Zr 0.2529 0.8155 0.1434; O 0.6558 0.2307 0.2176; O 0.7887 0.9036 0.2671; O 0.0827 0.3576 0.3534; O 0.8253 0.5666 0.4462; O 0.6910 0.2352 0.3135; O 0.7678 0.0391 0.3430; O 0.9271 0.2523 0.3711; O 0.7793 0.3754 0.4292; O 0.3678 0.6730 0.2937; O 0.5754 0.6489 0.1426; O 0.1495 0.4614 0.0493; O 0.1924 0.7652 0.9572; O 0.2985 0.7664 0.2237; O 0.4280 0.7615 0.1374; O 0.2022 0.6320 0.1090; O 0.2332 0.8105 0.0539; N 0.5935 0.1686 0.4151; N 0.8436 0.1535 0.4719; N 0.3221 0.9838 0.1662; N 0.0827 0.8472 0.1490; C 0.6911 0.1823 0.2628; C 0.7607 0.0075 0.2887; C 0.9823 0.3490 0.3748; C 0.8485 0.4605 0.4254; C 0.7249 0.0725 0.2478; C 0.9494 0.4538 0.4006; C 0.4892 0.1392 0.3736; C 0.5661 0.1971 0.4725; C 0.8128 0.0484 0.4906; C 0.9417 0.2198 0.5090; C 0.5896 0.3605 0.1615; C 0.5109 0.3532 0.2529; C 0.7177 0.4334 0.2550; C 0.7275 0.7887 0.3352; C 0.8467 0.7199 0.2599; C 0.9370 0.8683 0.3441; C 0.0254 0.2303 0.2608; C 0.2290 0.3142 0.2982; C 0.1436 0.1617 0.3430; C 0.7355 0.7190 0.4896; C 0.7128 0.5340 0.5231; C 0.6122 0.5531 0.4255; C 0.6183 0.3470 0.2236; C 0.8255 0.8212 0.3038; C 0.1180 0.2621 0.3135; C 0.7184 0.5902 0.4712; C 0.3744 0.7053 0.2433; C 0.4863 0.6967 0.1642; C 0.1765 0.5749 0.0584; C 0.2009 0.7346 0.0088; C 0.4666 0.6675 0.2164; C 0.1720 0.6195 0.0079; C 0.2713 0.0764 0.1440; C 0.4367 0.0197 0.1981; C 0.0481 0.9366 0.1902; C 0.9832 0.7846 0.1113; C 0.1556 0.6546 0.2918; C 0.2809 0.8322 0.3461; C 0.2994 0.6453 0.3776; C 0.7063 0.5970 0.0800; C 0.6658 0.8021 0.1038; C 0.5166 0.6552 0.0395; C 0.0651 0.4333 0.1352; C 0.1207 0.2753 0.0643; C 0.2765 0.4087 0.1291; C 0.1376 0.9616 0.9807; C 0.1906 0.8776 0.8868; C 0.3460 0.9233 0.9725; C 0.2726 0.7037 0.3266; C 0.6144 0.6785 0.0903; C 0.1539 0.3967 0.0966; C 0.2182 0.8851 0.9511; H 0.7201 0.0354 0.2030; H 0.0022 0.5317 0.4002; H 0.4339 0.0687 0.3837; H 0.5097 0.1123 0.3304; H 0.4354 0.2118 0.3726; H 0.5201 0.2753 0.4782; H 0.6454 0.2123 0.5040; H 0.5090 0.1281 0.4828; H 0.8842 0.9924 0.4904; H 0.7361 0.0011 0.4627; H 0.7924 0.0641 0.5348; H 0.9222 0.2463 0.5531; H 0.9667 0.2975 0.4934; H 0.0185 0.1712 0.5128; H 0.6667 0.3534 0.1402; H 0.5589 0.4442 0.1592; H 0.5219 0.2941 0.1384; H 0.4442 0.2853 0.2306; H 0.4755 0.4351 0.2507; H 0.5305 0.3451 0.2978; H 0.7400 0.4257 0.2999; H 0.6923 0.5192 0.2532; H 0.7949 0.4232 0.2339; H 0.7135 0.8588 0.3686; H 0.7499 0.7156 0.3551; H 0.6466 0.7637 0.3050; H 0.7677 0.6902 0.2290; H 0.8721 0.6501 0.2816; H 0.9163 0.7429 0.2366; H 0.0039 0.8951 0.3200; H 0.9687 0.8005 0.3659; H 0.9238 0.9402 0.3767; H 0.0608 0.1773 0.2265; H 0.9997 0.3076 0.2457; H 0.9483 0.1828 0.2693; H 0.2122 0.3855 0.2760; H 0.2666 0.2494 0.2700; H 0.2929 0.3452 0.3367; H 0.2072 0.1895 0.3819; H 0.1816 0.0983 0.3140; H 0.0653 0.1215 0.3541; H 0.8139 0.7441 0.5214; H 0.6610 0.7495 0.5086; H 0.7444 0.7604 0.4529; H 0.6933 0.4418 0.5109; H 0.6441 0.5689 0.5458; H 0.7948 0.5533 0.5527; H 0.6183 0.5933 0.3882; H 0.5351 0.5800 0.4436; H 0.6006 0.4605 0.4116; H 0.5244 0.6145 0.2366; H 0.1460 0.5624 0.9672; H 0.2649 0.1492 0.1786; H 0.1835 0.0486 0.1208; H 0.3232 0.1103 0.1141; H 0.4963 0.0529 0.1715; H 0.4343 0.0889 0.2349; H 0.4752 0.9490 0.2149; H 0.0013 0.9985 0.1687; H 0.1243 0.9830 0.2188; H 0.9886 0.9035 0.2169; H 0.9232 0.7436 0.1351; H 0.9327 0.8417 0.0879; H 0.0087 0.7178 0.0793; H 0.1289 0.7009 0.2575; H 0.0900 0.6588 0.3205; H 0.1583 0.5646 0.2732; H 0.3678 0.8637 0.3694; H 0.2180 0.8527 0.3754; H 0.2623 0.8764 0.3101; H 0.2961 0.5529 0.3636; H 0.2356 0.6627 0.4066; H 0.3859 0.6769 0.4011; H 0.7719 0.6056 0.1182; H 0.7493 0.6149 0.0442; H 0.6670 0.5086 0.0692; H 0.5985 0.8598 0.1109; H 0.7064 0.8210 0.0674; H 0.7324 0.8174 0.1419; H 0.4665 0.5735 0.0380; H 0.5550 0.6495 0.9999; H 0.4575 0.7220 0.0410; H 0.0858 0.5216 0.1575; H 0.0649 0.3778 0.1672; H 0.9779 0.4230 0.1104; H 0.0366 0.2693 0.0369; H 0.1147 0.2176 0.0948; H 0.1861 0.2480 0.0375; H 0.3385 0.3901 0.0992; H 0.2825 0.3465 0.1579; H 0.3013 0.4939 0.1547; H 0.0469 0.9299 0.9642; H 0.1525 0.9677 0.0271; H 0.1520 0.0474 0.9711; H 0.2484 0.8247 0.8641; H 0.2005 0.9633 0.8767; H 0.1007 0.8417 0.8712; H 0.3999 0.8611 0.9526; H 0.3665 0.9334 0.0191; H 0.3682 0.0052 0.9602"}, "gas": {"Zr(C11H19O4)2(NMe2)2": {"search": "The learned potential OrbMol-v2 relaxed 40 shaken starts, with any groups turned, and no other isomer tried. DFT relaxed the shape that it has in the crystal's start, and the potential's lowest. They ended within 0.3 kJ/mol.", "ligand_atoms_at_bonding_distance": "Zr has 2 N and 4 O", "dipole_D": 0.62, "structure_Å": "Zr 0.153 -0.627 0.924; O -2.394 -0.305 -2.716; O 1.367 -3.000 -2.532; O 1.747 2.956 -1.189; O -1.427 3.246 2.170; O -1.349 -0.340 -0.691; O 0.836 -1.978 -0.569; O 1.196 0.963 -0.228; O -0.633 1.146 1.795; N -1.114 -1.959 1.899; N 1.792 -0.818 2.192; C -1.405 -0.737 -1.900; C 0.570 -2.182 -1.811; C 1.041 2.226 -0.295; C -0.622 2.397 1.494; C -0.502 -1.626 -2.515; C 0.170 2.989 0.506; C -2.048 -2.854 1.241; C -1.264 -1.998 3.342; C 2.263 -2.097 2.691; C 2.680 0.265 2.575; C -4.276 0.836 -3.511; C -4.240 0.081 -1.117; C -2.750 1.994 -1.888; C 2.210 -4.595 -0.843; C 3.158 -4.369 -3.156; C 3.564 -2.538 -1.489; C 1.927 1.378 -3.081; C 3.210 3.530 -2.922; C 3.823 1.628 -1.402; C -3.084 4.066 3.602; C -1.622 2.186 4.393; C -3.381 1.786 2.596; C -3.415 0.670 -2.261; C 2.587 -3.618 -1.956; C 2.684 2.323 -2.149; C -2.381 2.771 3.203; H -0.638 -1.882 -3.562; H 0.106 4.063 0.349; H -1.905 -3.903 1.578; H -1.915 -2.831 0.149; H -3.105 -2.586 1.459; H -2.276 -1.669 3.662; H -0.524 -1.341 3.827; H -1.119 -3.026 3.739; H 3.260 -2.361 2.276; H 1.559 -2.900 2.423; H 2.367 -2.089 3.798; H 2.776 0.335 3.679; H 2.305 1.232 2.207; H 3.706 0.124 2.169; H -3.671 1.216 -4.347; H -5.089 1.549 -3.312; H -4.716 -0.127 -3.807; H -4.628 -0.910 -1.399; H -5.100 0.740 -0.917; H -3.649 -0.016 -0.199; H -2.146 1.909 -0.977; H -3.528 2.757 -1.724; H -2.103 2.340 -2.710; H 1.814 -4.074 0.037; H 3.104 -5.163 -0.543; H 1.456 -5.310 -1.206; H 2.433 -5.108 -3.528; H 4.079 -4.894 -2.865; H 3.394 -3.669 -3.972; H 3.723 -1.799 -2.290; H 4.535 -3.007 -1.261; H 3.206 -2.019 -0.591; H 2.598 1.055 -3.893; H 1.069 1.898 -3.535; H 1.561 0.488 -2.556; H 2.385 4.057 -3.422; H 3.931 3.200 -3.685; H 3.714 4.234 -2.243; H 4.283 2.322 -0.682; H 4.596 1.325 -2.126; H 3.472 0.738 -0.866; H -2.357 4.797 3.987; H -3.827 3.862 4.386; H -3.598 4.508 2.736; H -1.124 1.244 4.133; H -2.330 1.993 5.214; H -0.868 2.903 4.753; H -3.823 2.212 1.681; H -4.194 1.611 3.318; H -2.915 0.824 2.352"}}}, "run_times": ["r²SCAN single point on a molecule, to choose its spin, in VASP (87 atoms): 94 s on 32 vCPUs (Intel Xeon).", "rev-vdW-DF2 relaxation of a crystal and its cell in VASP (348 atoms): 9,716 s on 32 vCPUs (AMD EPYC).", "single points on a crystal, up to r²SCAN+rVV10, in VASP (348 atoms): 3,732 s on 32 vCPUs (AMD EPYC).", "single points on a crystal, up to PBE0, in VASP (348 atoms): 26,336 s on 32 vCPUs (Intel Xeon).", "rev-vdW-DF2 single point on a molecule in its crystal's shape, in VASP, 2 runs (87 atoms): 216 to 217 s each on 32 vCPUs (AMD EPYC).", "a search of a molecule's shapes, with the learned potential OrbMol-v2 (87 atoms): 451 s on 8 vCPUs (Intel Xeon).", "rev-vdW-DF2 relaxation of a molecule in VASP, 2 runs (87 atoms): 1,968 to 2,109 s each on 32 vCPUs (AMD EPYC).", "single points on a molecule, up to r²SCAN+rVV10, in VASP (87 atoms): 1,037 s on 32 vCPUs (AMD EPYC).", "single points on a molecule, up to PBE0, in VASP (87 atoms): 800 s on 32 vCPUs (Intel Xeon)."]}